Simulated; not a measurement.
{"formula": "Rh4Ir5", "space_group": "I4/mmm", "property": "relaxed structure and formation energy", "method": {"name": "r²SCAN", "program": "our DFT code", "known_error": "On alloys and other crystals with few anions or none in our tests, it missed measured formation enthalpies by 0.05 eV per atom and volumes by 1.5% on average. Its competing phases and elements may have used any of our builds. Put on one zero, their energies agreed within 0.13 meV per atom in nine of ten, but about one magnetic run in fifty ended in another state."}, "notes": ["A learned potential took the relaxation's first steps, and DFT finished it. No distortion of lower symmetry was looked for, except any that an order of spins or orbitals brings, so the crystal may be unstable against one.", "The values with spin–orbit coupling rest on a further run, with no atom moved. All the others leave it out. In our tests on six compounds, our DFT code and VASP differed by 0.01 eV per atom on average in the coupling's effect on the formation energy.", "The hull is built from a list of measured and predicted phases of these elements, in the same method. Most of those were relaxed by a learned potential and then loosely by DFT, which in a few left the potential's cell as it was.", "In our tests the cohesive energies of 22 transition metals missed by 0.4 eV per atom on average, and a compound carries its elements' errors in proportion.", "The states at the Fermi level are averaged over about 0.1 eV.", "A label such as Ir1 counts that element's sites, in the structure's order.", "The formation energy is relative to fcc Rh and fcc Ir.", "Our list of phases has no other structure of this formula, so none was compared."], "values": {"formation_energy_eV_per_atom": -0.028, "energy_above_hull_meV_per_atom": 0, "cohesive_energy_eV_per_atom": 6.4, "band_gap_eV": 0.0, "states_at_fermi_level_per_eV_per_atom": 0.94, "unenhanced_sommerfeld_coefficient_mJ_per_K2_per_mol_of_atoms": 2.21, "density_g_per_cm3": 18.13, "volume_Å3_per_atom": 13.97, "magnetic_order": "none", "formation_energy_with_spin_orbit_eV_per_atom": -0.042, "band_gap_with_spin_orbit_eV": 0.0, "states_at_fermi_level_with_spin_orbit_per_eV_per_atom": 0.93, "dimensions_of_bonding": 3, "is_polar": false, "nearest_neighbours_Å": {"Ir–Ir": 2.68, "Rh–Rh": 2.69, "Rh–Ir": 2.7}, "neighbours": {"Rh": "4 Rh (2 at 2.69 and 2 at 2.71 Å) and 8 Ir (2 at 2.70 and 6 at 2.71 Å) [cuboctahedron]", "Ir1": "8 Rh at 2.70 Å and 4 Ir at 2.72 Å [cuboctahedron]", "Ir2": "6 Ir (1 at 2.68, 4 at 2.69 and 1 at 2.72 Å) and 6 Rh at 2.71 Å [cuboctahedron]"}, "lowest_mixture_of_other_formulas": [{"formula": "RhIr2", "space_group": "Immm", "share_of_atoms": 0.667, "formation_energy_eV_per_atom": -0.027, "structure_is_from": "Alexandria"}, {"formula": "Rh2Ir", "space_group": "Immm", "share_of_atoms": 0.333, "formation_energy_eV_per_atom": -0.025, "structure_is_from": "Alexandria"}], "energy_above_that_mixture_meV_per_atom": -1}, "structure": {"cell": {"a": 8.108, "c": 3.826}, "sites": [["Rh", "8h", 0.3338, 0.3338, 0], ["Ir", "2a", 0, 0, 0], ["Ir", "8i", 0.335, 0, 0]], "relaxed_in": "r²SCAN", "before_relaxation": {"source": "a calculated one from the Open Quantum Materials Database", "space_group": "I4/mmm", "cell": {"a": 8.168, "c": 3.853}, "sites": [["Rh", "8h", 0.334, 0.334, 0], ["Ir", "2a", 0, 0, 0], ["Ir", "8i", 0.3354, 0, 0]]}}, "notes_on_the_results": {"notes": ["The relaxed crystal is itself among the listed phases, one from OQMD.", "No lower state came from starting with parallel or opposed spins."]}, "run_times": {"relaxation_and_ground_state": ["The learned potential PET-MAD, first guess at the structure, which DFT may not use (9 atoms): 10 s on 4 vCPUs (AMD EPYC).", "Our DFT code, r²SCAN single point, 14 runs: from 4 s (9 atoms, 320 k-points, light settings) to 38 s (18 atoms, 160 k-points, spin-polarised, light settings) on 4 vCPUs, summing to 3.6 min.", "Our DFT code, r²SCAN single point, 4 runs (9 atoms, 320 k-points, spin-polarised, light settings): 4 to 10 s each on 16 vCPUs, summing to 30 s.", "Our DFT code, r²SCAN relaxation (9 atoms, 320 k-points, 4 steps): 6 s on 16 vCPUs (AMD EPYC).", "Our DFT code, r²SCAN single point with band energies (9 atoms, 360 k-points, bands at 159 k-points): 15 s on 4 vCPUs (Intel Xeon 6975P-C).", "Our DFT code, r²SCAN single point with density of states (9 atoms, 192 k-points, 1,536-point k-mesh for the density of states): 10 s on 4 vCPUs (AMD EPYC 9R45).", "Our DFT code, r²SCAN+SOC single point with density of states (9 atoms, 192 k-points, 1,536-point k-mesh for the density of states): 33 s on 16 vCPUs (AMD EPYC).", "Together these used 35 vCPU-minutes."]}}